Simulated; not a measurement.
{"formula": "Sr4Al6MoO16", "space_group": "I-4m2", "property": "elastic stiffness", "method": {"name": "r²SCAN, from the stresses under strains of about 1% with the atoms relaxed, at 0 K", "program": "dft", "known_error": "In our tests of r²SCAN on semiconductors and insulators without moments, the bulk modulus was typically 6% from the measured one (167 crystals), and the shear modulus 4%, mostly too high (57)."}, "notes": ["The constants are the independent ones, in Voigt's notation, with x along a and y in the plane of a and b.", "The first three moduli are a polycrystal's, as Hill's means of Reuss's and Voigt's bounds, and they give the sound speeds and the Debye temperature. The hydrostatic bulk modulus is a single crystal's, in the limit of zero pressure. The minimum conductivity is Cahill's estimate of what vibrations alone would carry in the same solid fully disordered, at high temperature, and isn't the crystal's.", "An elastically stable crystal can still have unstable vibrations.", "The remaining notes are on the crystal's structure and ground state.", "In a wide-gap oxide of Ti, V, Nb, Ta, Mo or W, the gap in r²SCAN is typically 0 to 15% below the measured edge of absorption, by our tests."], "values": {"bulk_modulus_GPa": 93.9, "shear_modulus_GPa": 43.6, "young_modulus_GPa": 113, "poisson_ratio": 0.3, "elastically_stable": true, "elastic_constants_GPa": {"C11": 128, "C12": 77.4, "C13": 74.2, "C33": 138, "C44": 58.3, "C66": 60.2}, "density_g_per_cm3": 3.38, "hydrostatic_bulk_modulus_GPa": 93.9, "bulk_modulus_bounds_GPa": [93.9, 93.9], "shear_modulus_bounds_GPa": [40.6, 46.5], "universal_anisotropy_index": 0.73, "bulk_over_shear_modulus": 2.15, "young_moduli_along_x_y_z_GPa": [72.0, 72.0, 84.0], "linear_compressibilities_along_x_y_z_per_TPa": [3.68, 3.68, 3.3], "longitudinal_sound_speed_km_per_s": 6.71, "transverse_sound_speed_km_per_s": 3.59, "mean_sound_speed_km_per_s": 4.01, "debye_temperature_K": 476, "minimum_lattice_thermal_conductivity_W_per_m_K": 1.2}, "structure": {"cell": {"a": 9.409, "c": 9.595}, "sites": [["Sr", "8g", 0.2416, 0.2416, 0], ["Al", "2a", 0, 0, 0], ["Al", "2b", 0, 0, 0.5], ["Al", "8i", 0.2481, 0, 0.254], ["Mo", "2c", 0, 0.5, 0.25], ["O", "8h", 0.3388, 0.8388, 0.25], ["O", "8i", 0.1536, 0, 0.0988], ["O", "8i", 0.1641, 0, 0.4155], ["O", "8i", 0.347, 0, 0.858]], "relaxed_in": "r²SCAN", "starting_structure": "a calculated one from the Materials Project"}, "ground_state": {"method": "r²SCAN", "program": "dft", "energy_above_hull_meV_per_atom": 9, "magnetic_order": "none"}, "run_times": {"this_property": ["r²SCAN relaxation in a fixed cell for the elastic constants (27 atoms, 45 k-points, 5 steps): 52 s on 16 vCPUs (Intel Xeon).", "r²SCAN relaxation in a fixed cell for the elastic constants, 4 runs (27 atoms, 45 k-points): from 52 s (2 steps) to 2.8 min (5 steps) on 4 vCPUs (Intel Xeon), summing to 8.5 min.", "Together these used 48 vCPU-minutes."]}}